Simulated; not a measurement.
{"formula": "Ba3BiO3Cl3", "space_group": "Pnma", "property": "refractive index and optical absorption", "method": {"name": "r²SCAN+rVV10 by independent particles, moved to HSE06's gap, without excitons, local fields, phonons or spin–orbit coupling", "program": "dft", "known_error": "In our tests on 54 crystals with direct gaps over 1.2 eV, it missed the refractive index measured below the gap by 3% on average, while Abbe numbers were about a quarter too high, and absorption near the edge was often only half the measured."}, "notes": ["If p, d or f levels of Bi form a band edge, spin–orbit coupling mixes them, which can brighten a weak or forbidden transition, though not one that parity forbids, and can shrink the spread between polarisations.", "The onsets share the error of HSE06's gap. In our tests on 56 compounds of Tl, Pb or Bi, HSE06 without spin–orbit coupling missed the measured gap by 0.5 eV on average, and was usually too wide.", "The remaining notes are on the crystal's structure and ground state.", "Without spin–orbit coupling, a wide gap in r²SCAN+rVV10 of an oxide of Bi is typically within about 10% of the measured edge of absorption.", "With spin–orbit coupling a gap in r²SCAN+rVV10 is usually too narrow, so it needn't be nearer the real one than the gap without."], "caution": "Some of these results are doubtful; see the notes after them.", "values": {"refractive_index_at_long_wavelengths": 1.84, "electronic_permittivity": 3.4, "refractive_index_at_589_nm": 1.88, "refractive_index_at_589_nm_by_polarisation": {"along a": 1.89, "along b": 1.89, "along c": 1.86}, "birefringence_at_long_wavelengths": 0.023, "birefringence_at_589_nm": 0.025, "abbe_number": 34, "onset_of_direct_absorption_at_1_per_μm_eV": 5.15, "onset_above_band_gap_eV": 0.01, "onset_of_direct_absorption_at_10_per_μm_eV": 5.17, "direct_absorption_at_589_nm_per_μm": 0, "efficiency_of_an_ideal_solar_cell_0.5_μm_thick_by_direct_absorption_percent": 0.0}, "structure": {"cell": {"a": 7.008, "b": 12.008, "c": 11.963}, "sites": [["Ba", "4c", 0.1479, 0.25, 0.0244], ["Ba", "8d", 0.1714, 0.0685, 0.3884], ["Bi", "4c", 0.0962, 0.25, 0.6309], ["O", "4c", 0.2839, 0.25, 0.4985], ["O", "8d", 0.0712, 0.6277, 0.4444], ["Cl", "4c", 0.4143, 0.25, 0.234], ["Cl", "8d", 0.1135, 0.5061, 0.135]], "relaxed_in": "r²SCAN+rVV10", "starting_structure": "a measured one from the Crystallography Open Database"}, "ground_state": {"method": "r²SCAN+rVV10", "program": "dft", "energy_above_hull_meV_per_atom": 0, "magnetic_order": "none"}, "notes_on_the_results": {"notes": ["Every transition is moved up by 0.81 eV, which makes the least direct gap 5.15 eV, as in HSE06. That is also its band gap, to within 0.02 eV.", "The transition across r²SCAN+rVV10's least direct gap, at Γ, is weak: its Kane energy 2|p|²/m is 0.76 eV, as a mean over polarisations (2.3 along a, 0.00 along b and 0.00 along c). The first transition at that point whose mean Kane energy is 1 eV or more lies 0.55 eV higher. But absorption is strong just above that gap, so the transition across the least direct gap doesn't describe the edge.", "Some polarisation reaches 1 per μm at 5.15 eV, and at 5.38 eV all of them do, a spread of 0.23 eV. By axis, it is first reached at 5.15 eV along a, 5.38 eV along b and 5.15 eV along c.", "Up to 12 eV, the mean ε₂, smoothed by 0.1 eV, has peaks of 4.2 at 7.4 eV and 4.9 at 8.9 eV.", "Spin–orbit coupling, which is left out, narrows the least direct gap by 0.14 eV, and may move the onsets by as much.", "The remaining notes are on the crystal's structure and ground state.", "The ground state's band edges weren't searched for again with spin–orbit coupling, so its gap with that may be too wide."]}, "run_times": {"this_property": ["HSE06 single point with band energies (40 atoms, 4 k-points, bands at 7 k-points): 44 s on 32 vCPUs (AMD EPYC).", "r²SCAN+rVV10 single point with independent-particle optics (40 atoms, 16 k-points, 410 bands, k·p interpolation between the k-points): 83 s on 16 vCPUs (AMD EPYC).", "r²SCAN+rVV10 single point with independent-particle optics (40 atoms, 16 k-points, 1 k-point for the optics, 151 empty bands): 43 s on 16 vCPUs (AMD EPYC).", "Together these used 57 vCPU-minutes."]}}